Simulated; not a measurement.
{"fragment": "MoO(NH3)Cl", "formula": "MoH3NOCl", "face": "β-Mo₂N(001)", "about": "Part of a network of reactions for the thermal atomic layer deposition of Mo2N on itself. The slab was cut from the crystal at rev-vdW-DF2's lattice (a = 4.244, c = 7.987 Å), and is 10.3 Å thick, with its lowest 67% of atoms held and Mo and N outermost. In rev-vdW-DF2 it had the lowest surface energy of 12 endings with the film's own formula, of 8 low-index faces that aren't polar, each in its smallest cell. In rev-vdW-DF2's tests of this slab with Cl, CO and an adatom, a finer k-mesh than the energies' moved an energy of adsorption by up to 0.03 eV (1.3%), a wider cell (where the site was the same) by 0.01 eV (0.4%), and more held layers by 0.01 eV (0.6%), where the percentages are of those energies' mean size. In rev-vdW-DF2 3.5% of the bulk crystal's phonon modes are imaginary, down to 125i cm⁻¹, so it may distort, though this slab didn't. By that functional's static energies this ending would take up more N wherever the film is stable, so a lone fragment here binds to a face that would probably be partly covered. Vibrations are taken on a rigid slab, so by the reduced mass the stretch of a bond to one of its N, other than H's, can be a quarter or more too low. The film is taken to be this form of the crystal, though it may grow in another, or be amorphous.", "method": "Plane-wave PAW DFT. rev-vdW-DF2 made the structures and vibrations, from starts that learned potentials proposed, and r²SCAN+rVV10, optB88-vdW and RPBE are single points on those structures. optB88-vdW is close kin to rev-vdW-DF2, so their agreement shows little, and RPBE has no dispersion, so it binds large fragments too weakly. A star marks what is adsorbed. Each fragment is alone in its cell on a clean face, where a film that grows is crowded and rough. Energies are electronic, with no zero-point energy unless they say so. The slab is Mo72N36, with its lowest 72 atoms held, in a cell of 1.08 nm² by 27.5 Å, with a dipole correction. Its k-mesh is 2×2 shifted for structures and 3×3 shifted for energies, which are extrapolated from a Gaussian smearing of 0.2 eV. Each energy had a search for lower electronic states. rev-vdW-DF2's also tested for a magnet, and the other methods have spin only where it found one. Free molecules and solids were relaxed in rev-vdW-DF2 too, in cells and meshes of their own, and each method has one cutoff for them and the slab. Atoms count as bonded within 1.22 times the sum of their covalent radii plus 0.1 Å, and hollows of different stacking aren't told apart. Wavenumbers are with the slab held still, so by the reduced mass the stretch of a bond to one of its atoms is too low, by up to about half where that atom is much the lighter.", "search": "The learned potential PET-MAD relaxed 112 starts, which were made by docking it at random sites. It then tried 64 changes to the lowest. Another learned potential relaxed 144 more starts. DFT relaxed 3 of the proposed structures.", "known_errors": ["Against 9 binding energies of H, O and small molecules on Ru, Rh and Ir, derived from measurements, the mean absolute error was 0.33 eV (29% of the mean size) in rev-vdW-DF2, 0.49 (43%) in r²SCAN+rVV10, 0.33 (29%) in optB88-vdW and 0.29 (25%) in RPBE. In rev-vdW-DF2, all of them were too strong. RPBE's error is mostly that of NH₃ and two alkanes, which it binds too weakly or not at all. In rev-vdW-DF2, 7 differences between them of over 0.2 eV (0.61 on average) were 25% off, and 100% had the right sign. So rev-vdW-DF2 missed our pass mark (0.2 eV and 25%, with differences under 50% off and 85% right in sign). Trends between faces are barely tested. No measured case had a halogen, a precursor or a large ligand, or was on Mo or a compound.", "In all 26 whole reactions that were checked against tabulated enthalpies (of metal halides, carbonyls and RuO₄), all four methods put the way from the gaseous precursor to the film too far uphill, by a mean 1.6 to 1.9 eV a molecule (47% to 57% of the mean size). Their spread doesn't show this error, and how it's shared among the steps is unknown.", "A random 75 early fragments were searched again, about three times as hard and from another seed. In rev-vdW-DF2 that found a state over 0.1 eV lower (3% of a mean formation energy) in 6 of them, by at most 0.8 eV. The larger ones among them had had about 50 to 65 starts on PET-MAD, where later ones have 112."], "first_starts_that_became_something_else_on_PET-MAD": {"MoO(NH3)* + Cl*": 4, "MoOCl* + NH3*": 3}, "formation_energy_eV": {"reaction": "Mo(solid) + HCl(g) + NH3(g) + H2O(g) → MoO(NH3)Cl* + 1.5 H2(g)", "rev-vdW-DF2": -3.6, "r²SCAN+rVV10": -3.87, "optB88-vdW": -3.79, "RPBE": -2.35, "range": "1.52 eV, 45% of their mean size (0.27 eV without RPBE)", "signs": "agree"}, "in_rev-vdW-DF2": {"bonded": "Mo to 4 Mo; Cl to 1 Mo; O to 1 Mo", "bonds_to_the_slab_Å": {"Mo1–Mo(s)": [2.65, 2.65, 2.75, 2.88], "Cl2–Mo(s)": [2.49], "O7–Mo(s)": [2.0]}, "own_bonds_Å": {"Mo1–Cl2": 2.43, "Mo1–N3": 2.29, "N3–H4": 1.02, "N3–H5": 1.02, "N3–H6": 1.02, "Mo1–O7": 1.86}, "bader_charge_e": -0.6, "bader_charges_e": {"Mo1": 0.87, "Cl2": -0.61, "N3": -1.04, "H4": 0.38, "H5": 0.4, "H6": 0.38, "O7": -0.98}, "work_function_eV": {"clean": 4.15, "with_it": 3.14}, "d_band_centre_of_the_bonded_atoms_when_clean_eV": -0.3, "largest_move_of_a_slab_atom_Å": 0.14, "wavenumbers_cm-1": "39 92 106 108 143 165 175 218 265 286 349 474 533 594 672 1129 1588 1599 3341 3459 3465", "poses_and_their_eV_above_it_on_the_structures_mesh": [["Mo to 4 Mo; Cl to 1 Mo; O to 1 Mo", 0.0], ["Mo to 4 Mo; Cl to 1 Mo; O to 1 Mo", 0.14]], "structure_Å": "Mo1 0.00 0.00 1.54; Cl2 1.66 1.65 2.20; N3 -0.17 -0.19 3.81; H4 0.70 -0.49 4.26; H5 -0.89 -0.91 3.95; H6 -0.48 0.68 4.26; O7 -1.31 -1.30 1.70; Mo(s) 1.57 1.57 -0.29; Mo(s) -1.45 -1.44 -0.29; Mo(s) 1.46 -1.36 -0.20; Mo(s) -1.35 1.47 -0.21"}, "run_times": ["a search for a fragment's poses with the learned potential PET-MAD (115 atoms): 1,159 s on 16 vCPUs (AMD EPYC).", "relaxations with a learned potential, and not DFT (115 atoms): 26 s on one shared H100.", "rev-vdW-DF2 relaxation of a slab, 4 runs (108 to 115 atoms): 56 to 548 s each on 16 vCPUs (AMD EPYC, Intel Xeon).", "rev-vdW-DF2 single point on a slab, with a search for lower electronic states, 3 runs (108 to 115 atoms): 31 to 1,487 s each on 16 vCPUs (AMD EPYC, Intel Xeon).", "r²SCAN+rVV10 single point on a slab, with a search for lower electronic states, 2 runs (108 to 115 atoms): 227 to 273 s each on 16 vCPUs (AMD EPYC, Intel Xeon).", "optB88-vdW single point on a slab, with a search for lower electronic states, 2 runs (108 to 115 atoms): 95 to 205 s each on 16 vCPUs (Intel Xeon).", "RPBE single point on a slab, with a search for lower electronic states, 2 runs (108 to 115 atoms): 79 to 122 s each on 16 vCPUs (Intel Xeon).", "rev-vdW-DF2 force constants of an adsorbate by finite differences in the DFT code, 2 runs (115 atoms): 434 to 1,194 s each on 16 vCPUs (AMD EPYC, Intel Xeon)."]}